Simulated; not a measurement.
{"formula": "AgMn4O8", "space_group": "I4/m", "property": "surface energy and work function", "of": {"face": "(1 1 0)", "terminations": ["Ag, with O at 0.31 Å beneath it as cut", "O, with Mn at 0.95 Å beneath it as cut"]}, "method": {"name": "r²SCAN on a slab", "program": "dft", "known_error": "In our r²SCAN tests on four faces of Fe and Ni, work functions were 0.25 to 1.0 eV too low, and Fe's mean surface energy matched measurement; other magnets' are untested."}, "notes": ["The slab was started in the crystal's magnetic order, and no other was tried at the face.", "The surface stress is rough: in our test on one face of a metal, it went from 0.8 to 1.9 N/m with the mesh and the thickness.", "The moments are sizes, for each element's outermost atoms, however deep those lie. Each is within a sphere whose radius is about 0.4 of its atom's shortest bond, so a change in that bond at the face changes the value by that alone.", "The cut breaks 10.3 Ag–O (2.42 Å) and 10.3 Mn–O (1.95 Å) bonds per nm², for the two new faces together.", "The slab's two sides differ, so its energy and stress are their means, and any pair of numbers is in the order of the terminations.", "The slab's atoms weren't shaken in DFT, so any distortion that orders the orbitals at the face may have been missed. In our tests with a U on six faces whose ions have a choice of orbitals, shaking lowered two surface energies, by 12 and 23%.", "The slab is bare and stoichiometric. A learned potential (PET-OMat) chose its cut and starting positions, from which r²SCAN relaxed it, with its middle held. A reconstruction may have been missed, and no other thickness was tried.", "The remaining notes are on the crystal's structure and ground state.", "Without a U, r²SCAN can turn an insulating oxide or halide with moments into a metal.", "r²SCAN can give a metal moments that are too large, or that the real one lacks, and can choose the wrong order."], "caution": "Some of these results are doubtful; see the notes after them.", "structure": {"cell": {"a": 9.685, "c": 2.843}, "sites": [["Ag", "2a", 0, 0, 0], ["Mn", "8h", 0.1674, 0.3511, 0], ["O", "8h", 0.1524, 0.8022, 0], ["O", "8h", 0.1625, 0.543, 0]], "relaxed_in": "r²SCAN", "starting_structure": "a calculated one from the Open Quantum Materials Database", "slab": {"atoms": 26, "thickness_A": 13.7, "surface_cell": {"a": 2.84, "b": 6.99, "gamma": 78.3}}}, "values": {"mean_surface_energy_J_per_m2": 0.89, "work_function_eV": [4.65, 6.87], "mean_tensile_surface_stress_averaged_over_directions_N_per_m": -0.3, "outer_atoms_move_out_from_slab_middle_A": [{"Ag": -0.44}, {"O": 0.04}], "moment_within_spheres_of_topmost_atoms_μB": [{"Mn": 3.11}, {"Mn": 2.69}], "their_moment_within_spheres_in_the_crystal_μB": [{"Mn": 2.4}, {"Mn": 2.4}]}, "ground_state": {"method": "r²SCAN", "program": "dft", "energy_above_hull_meV_per_atom": 15, "magnetic_order": "antiferromagnetic"}, "notes_on_the_results": {"notes": ["In r²SCAN+U (U = 1.7 eV on Mn) the crystal is a metal. Here it's relaxed and cut without the U, which our slabs keep only for closed shells, or for magnets with a clear gap. The slab's d or f electrons may still have settled in other orbitals than the crystal's, which isn't checked directly.", "Another cut of this face gives 0.81 J/m².", "The remaining notes are on the crystal's structure and ground state.", "Against the structure on which the magnetic orders were first compared, the lowest one's relaxation strains the crystal by up to 2.1%.", "The ground state's Fermi level lies about 0.5 eV above a gap of about 1.0 eV, with 1 electron between them for every 13 atoms."]}, "run_times": {"this_property": ["The learned potential PET-OMat, first guess at the structure, which DFT may not use (13 atoms): 12 s on 4 vCPUs (AMD EPYC).", "The learned potential PET-OMat, screening and relaxations of candidate slabs, 4 runs: from 82 s (at most 96 atoms, 1 face) to 5.2 min (at most 96 atoms, 13 faces) on 16 vCPUs (AMD EPYC), summing to 10 min.", "r²SCAN relaxation in a fixed cell, 5 runs (spin-polarised, cell with vacuum): from 3.2 min (52 atoms, 42 k-points, 6 steps) to 15 min (78 atoms, 28 k-points, 9 steps) on 16 vCPUs (Intel Xeon), summing to 31 min.", "r²SCAN single point, 10 runs (spin-polarised): from 90 s (13 atoms, 1,596 k-points) to 8.0 min (78 atoms, 60 k-points, cell with vacuum) on 16 vCPUs (Intel Xeon), summing to 37 min.", "Together these used 21 vCPU-hours.", "These runs were for 5 cuts of its faces together."]}}